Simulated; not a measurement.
{"formula": "CoRhTeO6", "space_group": "P-31c", "property": "Bader charges", "method": {"name": "r²SCAN+U (U = 2.3 eV on Co), with Bader's analysis of the density", "program": "our DFT code", "known_error": "In our tests on over 100 crystals, our DFT code's and VASP's mean charges of an element differed by 0.01 e in the median, and by about 0.3 e at most, in perchlorates, where our DFT code's match a calculation with all the electrons."}, "notes": ["A Bader charge is not an oxidation state: in a salt it's usually smaller, and in an alloy it also counts how the atoms share the space.", "Our own script averages the atoms' charges, and gives any maximum of the density on a bond between two like atoms of a non-metal or metalloid to those atoms.", "Electrons between the atoms, as in an electride, count as an atom's unless the density has a maximum there.", "The values leave out spin–orbit coupling.", "The remaining notes are on the crystal's structure and ground state.", "The magnetic orders were compared without spin–orbit coupling, which is strong on Rh, and can change which is lowest.", "r²SCAN+U can choose the wrong magnetic order, or give one to a crystal that really has none."], "caution": "The crystal's structure or ground state is in some doubt; see the notes after the results.", "structure": {"cell": {"a": 5.115, "c": 8.774}, "sites": [["Co", "2b", 0, 0, 0], ["Rh", "2c", "1/3", "2/3", 0.25], ["Te", "2d", "2/3", "1/3", 0.25], ["O", "12i", 0.0064, 0.3516, 0.6313]], "relaxed_in": "r²SCAN+U (U = 2.3 eV on Co)", "starting_structure": "a calculated one from the Alexandria database"}, "values": {"mean_charges_e": {"Co": 1.53, "Rh": 1.62, "Te": 3.34, "O": -1.08}, "mean_basin_volumes_Å3": {"Co": 9.4, "Rh": 10.9, "Te": 8.8, "O": 11.7}}, "ground_state": {"method": "r²SCAN+U", "program": "our DFT code", "energy_above_hull_meV_per_atom": 64, "magnetic_order": "ferromagnetic", "kind_of_order_is_decided_in_this_method": false}, "notes_on_the_results": {"notes": ["The remaining notes are on the crystal's structure and ground state.", "The magnetic order is undecided, since the lowest states are too close to rank with confidence.", "The crystal comes out as a metal with its U, which suits insulators: a U favours moments, and an order of charges or orbitals that would open a gap can be missed."]}, "run_times": {"this_property": ["Our DFT code, r²SCAN+U single point with Bader charges (18 atoms, 432 k-points, spin-polarised): 1.9 min on 16 vCPUs (AMD EPYC)."]}}